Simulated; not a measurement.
{"formula": "KMn3AlO8", "space_group": "Cm", "property": "altermagnetism and spin splitting", "method": {"name": "r²SCAN+U (U = 1.7 eV on Mn)", "program": "dft", "known_error": "Its classing of a given order agreed with a second analysis for all 137 antiferromagnets in our tests, so it is as sure as the calculated order and structure."}, "notes": ["The remaining notes are on the crystal's structure and ground state.", "In our tests on oxides, the gap in r²SCAN with a U missed measured ones by 0.5 eV on average, and was about as often too wide as too narrow.", "r²SCAN+U can choose the wrong magnetic order, or give one to a crystal that really has none."], "values": {"is_altermagnet": false, "largest_spin_moment_within_a_sphere_μB": 2.59}, "structure": {"cell": {"a": 13.647, "b": 2.872, "c": 9.711, "beta": 134.91}, "sites": [["K", "2a", 0, 0, 0], ["Mn", "2a", 0.1598, 0, 0.8254], ["Mn", "2a", 0.3375, 0, 0.48], ["Mn", "2a", 0.6707, 0, 0.5167], ["Al", "2a", 0.853, 0, 0.1866], ["O", "2a", 0.0467, 0, 0.3795], ["O", "2a", 0.3037, 0, 0.6457], ["O", "2a", 0.3353, 0, 0.2903], ["O", "2a", 0.3492, 0, 0.0504], ["O", "2a", 0.6547, 0, 0.9485], ["O", "2a", 0.6724, 0, 0.7108], ["O", "2a", 0.7034, 0, 0.354], ["O", "2a", 0.9608, 0, 0.6176]], "relaxed_in": "r²SCAN+U (U = 1.7 eV on Mn)", "starting_structure": "a guess, made by putting other elements into another crystal's structure, and relaxing or resizing it with learned potentials"}, "ground_state": {"method": "r²SCAN+U", "program": "dft", "energy_above_hull_meV_per_atom": 0, "magnetic_order": "antiferromagnetic"}, "notes_on_the_results": {"notes": ["In the calculated order, spins are parallel out to 2.92 Å, and opposed in all of the Mn1–Mn3 pairs at 3.42 Å and in all of the Mn1–Mn2 pairs at 3.44 Å. An element's sites are numbered as they come in the structure. The real crystal's pattern can be another.", "It isn't an altermagnet, since a translation takes one spin's atoms to the other's, which makes the two spins' bands the same at every k-point. None of the orders that were searched is one."]}}